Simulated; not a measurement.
{"formula": "Ba2ZnIn3Ga4", "space_group": "P-4m2", "property": "plasma frequency and Fermi velocity", "method": {"name": "r²SCAN", "program": "The DFT code and BoltzTraP2 26.3.1", "known_error": "In our tests on 28 metals, its plasma frequencies missed the measured ones by 13% in the median and were mostly too high, most of all in the magnets Fe and FeSn, at 1.7 and 2.6 times the measured."}, "notes": ["The sums over the Fermi surface are at 300 K, without spin–orbit coupling. The plasma frequency is Drude's, unscreened. All electrons are taken to have one mean free path λ, which isn't calculated. Correlations that make electrons heavier are left out."], "caution": "Some of these results are doubtful; see the notes after them.", "structure": {"cell": {"a": 4.71, "c": 11.353}, "sites": [["Ba", "2g", 0, 0.5, 0.2473], ["Zn", "1a", 0, 0, 0], ["In", "1b", 0.5, 0.5, 0], ["In", "2g", 0, 0.5, 0.6322], ["Ga", "1c", 0.5, 0.5, 0.5], ["Ga", "1d", 0, 0, 0.5], ["Ga", "2g", 0, 0.5, 0.8737]], "relaxed_in": "r²SCAN", "starting_structure": "a calculated one from the Alexandria database"}, "values": {"plasma_frequency_eV": 4.0, "rms_fermi_velocity_1e5_m_per_s": 7.18, "resistivity_times_mean_free_path_1e-16_ohm_m2": 23.5, "lowest_plasma_frequency_eV": 2.95, "highest_plasma_frequency_eV": 4.43, "resistivity_times_mean_free_path_along_best_axis_1e-16_ohm_m2": 19.6, "resistivity_times_mean_free_path_along_worst_axis_1e-16_ohm_m2": 39.1}, "ground_state": {"method": "r²SCAN", "program": "dft", "energy_above_hull_meV_per_atom": 41, "magnetic_order": "none"}, "notes_on_the_results": {"notes": ["The plasma frequency is 4.43 eV in the ab plane and 2.95 along c, with a root mean square of 4.00. On their own k-mesh, these sums have 0.30 states per eV and atom at the Fermi level.", "The resistivity times λ is 19.6 × 10⁻¹⁶ Ω m² in the ab plane and 39.1 along c, with a harmonic mean of 23.5.", "A check of the slopes at some points suggests that the interpolation makes the plasma frequency about 3% too low."]}, "run_times": {"this_property": ["r²SCAN single point with band energies (10 atoms, 196 k-points, bands at 40 k-points): 21 s on 4 vCPUs (AMD EPYC).", "r²SCAN single point with band energies, 16 runs (10 atoms, 196 k-points): from 13 s (bands at 92 k-points) to 2.1 min (bands at 2,436 k-points) on 16 vCPUs (AMD EPYC), summing to 16 min.", "BoltzTraP2, band interpolation and Boltzmann transport, 5 runs (10 atoms): from 3 s (5 bands, 40 irreducible k-points) to 15 s (6 bands, 1,350 irreducible k-points) on 4 vCPUs (Intel Xeon), summing to 33 s.", "BoltzTraP2, band interpolation and Boltzmann transport, 2 runs (10 atoms, 6 bands): 80 s (3,570 irreducible k-points) and 8.8 min (9,744 irreducible k-points) on 32 vCPUs (AMD EPYC).", "Together these used 9.6 vCPU-hours."]}}